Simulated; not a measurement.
{"material": "amorphous Hf₄₆Si₃₉La₁₅ oxide", "family": "amorphous high-κ oxides", "design": {"base": "Hf", "second": "La", "second_percent": 15, "third": "Si", "third_percent": 39, "fourth": null, "fourth_percent": 0, "nitrogen": 0}, "nominal_atomic_percent": {"Hf": 15.73, "La": 5.13, "O": 65.81, "Si": 13.33}, "method": "One cell of this glass, which learned potentials quenched from the melt and DFT then relaxed. One cell's values scatter about the glass's. Springs kept the hot anions from pairing. So fast a quench leaves more disorder than a real glass has, and the composition may really crystallise or unmix. VASP then calculated the cells in r²SCAN+rVV10 at one k-point, without spin. A learned potential proposes how the ions follow a strain or a field, and directions in which it slides are pinned. That can leave one cell's modulus a fifth too high. The moduli are Voigt's averages, an upper bound. Neighbours are counted within 1.32 times the cation's usual distance to its three nearest anions, and their means are over the cations. The mean bond length averages each kind of bond's median. The formation energy is from the elements' crystals and molecules, with no correction. The electrons' responses are plain r²SCAN's. The spectrum is of independent electrons on a finer mesh, with the empty bands raised by HSE06's shift. Tauc's line is fitted where α is 30,000 to 200,000 per cm, and no gap is given where it ends well below the cells' lowest transitions. The index is at 633 nm, from ε∞ in a finite field, with that spectrum's dispersion.", "check_against_measurements": {"summary": "Against measurements on dense films and bulk glasses of oxides and oxynitrides, this method's mean error, and its root-mean-square error in a change, were: density 1% low and 5% (45 cases); Young's modulus 18% low and 21% (29 cases); index 1% high and 3% (34 cases); dielectric constant κ 3% low and 37% (76 cases); Tauc gap 13% low and 23% (31 cases, and 1 with no value). Over amorphous materials of all sorts, they were 1% high and 2% for 50 bond lengths, and 1% high and 13% for 53 coordination numbers. No formation energy or thermal conductivity was compared.", "properties": {"density": {"bar": "met", "least_change_taken_as_resolved": "12%"}, "Young's modulus": {"bar": "missed, with an error in a change of 21% (23% among films), against a bar of 11% and 64% for predicting no change", "least_change_taken_as_resolved": "26%"}, "refractive index": {"bar": "missed, with an error in a change of 4.1% among films, against a bar of 3.5% and 19% for predicting no change", "least_change_taken_as_resolved": "7%"}, "dielectric constant κ": {"bar": "missed, with an error in a change of 37% (45% among films), against a bar of 15% and 90% for predicting no change", "least_change_taken_as_resolved": "57%"}, "Tauc gap": {"bar": "missed, with an error in a change of 23%, against a bar of 9% and 39% for predicting no change", "least_change_taken_as_resolved": "26%"}, "mean bond length": {"bar": "missed, with an error in a change of 2.7% among films, against a bar of 2% and 22% for predicting no change", "least_change_taken_as_resolved": "4%"}, "mean coordination number": {"bar": "missed, with an error in a change of 13% (15% among films), against a bar of 10% and 69% for predicting no change", "least_change_taken_as_resolved": "17%"}}}, "atoms_in_the_cell": {"Hf": 15, "La": 6, "O": 65, "Si": 13}, "density_g_per_cm3": 6.127, "youngs_modulus_gpa": 100.929, "mean_coordination": 5.765, "mean_bond_length_angstrom": 2.091, "formation_energy_ev_per_atom": -3.443, "bulk_modulus_gpa": 91.666, "shear_modulus_gpa": 38.332, "failures": [], "structure_from_the_learned_potential": {"cubic_cell_side_angstrom": 11.002, "positions_angstrom": {"Hf": [[10.007, 2.552, 1.375], [10.902, 7.719, 5.613], [2.251, 6.184, 3.987], [4.54, 8.627, 3.084], [1.789, 7.088, 0.795], [7.208, 0.804, 6.272], [6.379, 2.55, 1.169], [4.62, 0.786, 3.502], [7.951, 10.553, 2.512], [0.325, 3.678, 4.637], [7.464, 4.183, 6.08], [5.407, 2.596, 8.332], [9.912, 7.571, 2.599], [4.189, 3.654, 4.505], [7.169, 8.075, 4.559]], "La": [[0.569, 10.553, 8.102], [0.829, 10.796, 3.406], [5.152, 9.319, 7.891], [9.261, 7.011, 9.193], [7.681, 0.286, 9.808], [6.502, 6.35, 1.182]], "O": [[5.057, 8.136, 1.011], [9.701, 4.244, 6.119], [3.63, 5.0, 2.791], [0.357, 5.854, 4.693], [10.235, 4.564, 8.824], [10.794, 1.66, 5.047], [10.116, 10.049, 9.96], [3.205, 5.771, 0.346], [7.004, 9.977, 0.732], [5.988, 0.498, 7.931], [9.125, 7.45, 4.776], [0.669, 6.333, 2.159], [2.862, 7.613, 2.598], [8.466, 1.58, 0.492], [7.302, 2.58, 7.48], [9.767, 3.794, 3.252], [5.496, 3.683, 6.109], [8.183, 2.3, 5.16], [5.942, 1.991, 10.28], [4.973, 8.188, 5.51], [0.635, 1.5, 0.721], [6.688, 6.301, 5.632], [7.292, 9.382, 6.295], [3.414, 1.893, 4.696], [0.653, 6.26, 10.219], [2.196, 4.195, 4.582], [2.846, 3.174, 0.96], [2.953, 9.64, 7.199], [10.608, 4.097, 0.305], [0.856, 2.761, 2.785], [6.888, 6.61, 9.879], [5.011, 2.71, 2.86], [10.871, 6.398, 7.262], [5.024, 10.005, 10.074], [7.901, 3.81, 1.557], [2.123, 7.672, 5.485], [0.252, 8.529, 3.705], [1.026, 1.606, 8.214], [8.151, 8.552, 2.767], [7.704, 5.463, 7.779], [3.185, 9.902, 4.35], [7.26, 4.442, 4.052], [5.568, 4.44, 8.997], [8.875, 0.044, 7.557], [0.887, 9.825, 5.78], [5.853, 7.13, 3.272], [7.766, 8.932, 8.744], [3.431, 2.678, 7.925], [9.751, 7.846, 0.464], [2.629, 0.877, 2.345], [9.879, 8.671, 7.243], [1.049, 3.888, 6.961], [1.131, 8.977, 0.342], [5.657, 0.717, 5.199], [8.628, 6.022, 2.403], [3.988, 5.769, 5.271], [5.288, 4.316, 0.86], [9.445, 1.181, 2.879], [6.561, 0.988, 2.419], [4.516, 10.331, 1.822], [5.231, 6.687, 7.675], [1.658, 3.867, 9.482], [10.059, 9.979, 1.738], [6.235, 9.739, 3.637], [8.625, 10.893, 4.71]], "Si": [[3.716, 4.526, 1.237], [8.374, 4.537, 2.95], [1.851, 2.105, 1.651], [9.303, 1.362, 4.491], [2.469, 9.273, 5.704], [5.38, 9.676, 0.582], [5.139, 6.629, 5.989], [8.483, 9.471, 7.402], [10.531, 9.316, 0.321], [10.695, 4.798, 7.267], [1.874, 2.962, 8.14], [6.325, 5.78, 8.604], [0.378, 4.671, 10.044]]}}, "structure_relaxed_by_dft": {"cubic_cell_side_angstrom": 11.003, "positions_angstrom": {"Hf": [[9.905, 2.653, 1.401], [10.92, 7.754, 5.616], [2.291, 6.151, 3.989], [4.579, 8.659, 3.104], [1.864, 7.118, 0.869], [7.258, 0.796, 6.23], [6.363, 2.502, 1.118], [4.609, 0.833, 3.482], [7.993, 10.514, 2.474], [0.325, 3.713, 4.632], [7.51, 4.134, 6.151], [5.387, 2.637, 8.264], [9.987, 7.106, 2.787], [4.29, 3.691, 4.527], [7.259, 8.013, 4.471]], "La": [[0.521, 10.584, 7.955], [0.773, 10.614, 3.0], [5.13, 9.356, 7.812], [9.33, 7.122, 9.233], [7.591, 0.321, 9.777], [6.373, 6.317, 1.125]], "O": [[5.003, 8.175, 1.004], [9.715, 4.31, 6.137], [3.668, 4.99, 2.801], [0.303, 5.899, 4.55], [10.239, 4.689, 8.856], [10.877, 1.705, 4.999], [10.377, 9.407, 9.796], [3.306, 5.84, 0.381], [6.973, 9.972, 0.71], [5.98, 0.516, 7.865], [9.163, 7.303, 4.853], [0.826, 6.16, 2.162], [2.898, 7.61, 2.652], [8.394, 1.707, 0.423], [7.352, 2.565, 7.506], [9.619, 3.852, 3.32], [5.494, 3.655, 6.254], [8.285, 2.291, 5.208], [5.898, 1.957, 10.228], [4.995, 8.189, 5.469], [0.556, 1.553, 0.831], [6.728, 6.258, 5.577], [7.305, 9.373, 6.227], [3.55, 1.941, 4.791], [0.728, 6.336, 10.276], [2.225, 4.197, 4.655], [2.781, 3.236, 0.937], [2.912, 9.683, 7.12], [10.549, 4.196, 0.329], [0.796, 3.033, 2.741], [6.973, 6.619, 9.883], [4.981, 2.705, 2.81], [10.99, 6.436, 7.23], [5.006, 10.011, 10.034], [7.819, 3.829, 1.585], [2.116, 7.692, 5.417], [0.156, 8.478, 3.602], [0.982, 1.621, 8.34], [8.432, 8.556, 2.852], [7.754, 5.47, 7.765], [3.194, 9.924, 4.292], [6.996, 4.189, 4.121], [5.612, 4.464, 9.0], [8.875, 0.027, 7.581], [0.842, 9.811, 5.677], [5.859, 7.126, 3.234], [7.715, 8.961, 8.72], [3.393, 2.689, 7.989], [9.841, 7.678, 0.718], [2.561, 1.02, 2.437], [9.837, 8.658, 7.175], [1.027, 3.88, 7.013], [1.106, 9.062, 0.814], [5.752, 0.673, 5.106], [8.277, 6.008, 2.663], [4.032, 5.767, 5.288], [5.268, 4.254, 0.813], [9.461, 1.204, 2.864], [6.579, 0.973, 2.396], [4.485, 10.383, 1.81], [5.319, 6.727, 7.659], [1.625, 3.911, 9.535], [9.828, 10.25, 1.353], [6.331, 9.665, 3.552], [8.707, 10.889, 4.727]], "Si": [[3.72, 4.524, 1.237], [8.136, 4.452, 3.058], [1.779, 2.229, 1.703], [9.387, 1.349, 4.49], [2.437, 9.306, 5.616], [5.342, 9.708, 0.56], [5.197, 6.638, 5.97], [8.454, 9.458, 7.373], [10.516, 9.158, 0.388], [10.715, 4.849, 7.293], [1.838, 2.976, 8.211], [6.391, 5.797, 8.602], [0.374, 4.757, 10.09]]}}, "run_times": ["melt and quench on the learned potential PET-MAD-S 1.6 (with VASP's single points, to correct its pressure), 6 runs (97 to 102 atoms): 4,974 to 6,684 s each on 4 vCPUs (AMD EPYC).", "r²SCAN+rVV10 relaxation in VASP, 6 runs (97 to 102 atoms): 453 to 7,667 s each on 16 vCPUs (AMD EPYC).", "r²SCAN response to a field in VASP, 4 runs (97 to 102 atoms): 2,137 to 7,002 s each on 16 vCPUs (AMD EPYC).", "r²SCAN+rVV10 force constants in VASP, 4 runs (97 to 102 atoms): 547 to 1,171 s each on 16 vCPUs (AMD EPYC).", "r²SCAN+rVV10 elastic constants in VASP, 6 runs (97 to 102 atoms): 965 to 2,137 s each on 16 vCPUs (AMD EPYC, Intel Xeon).", "HSE06 levels in VASP, 4 runs (97 to 102 atoms): 208 to 457 s each on 16 vCPUs (AMD EPYC, Intel Xeon).", "r²SCAN optical spectrum in VASP, 4 runs (97 to 102 atoms): 910 to 1,089 s each on 16 vCPUs (AMD EPYC, Intel Xeon)."]}